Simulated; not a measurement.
{"title": "Dissociative adsorption, on bare TiN(100): W(NtBu)₂(NMe₂)₂ dissociates at its bond to NMe₂", "sort": "dissociative adsorption", "process": "Steps of this sort occur in chemical vapour and atomic layer deposition. These molecules and this surface are one of many combinations that were calculated for comparison, and need not be a working process.", "equation": "W(NtBu)₂(NMe₂)₂ → W(NtBu)₂(NMe₂)* + NMe₂*", "notation": "A star marks what is bound to the surface. NtBu is tert-butylimido and NMe₂ is dimethylamido.", "surface": "bare TiN(100)", "molecules": ["W(NtBu)₂(NMe₂)₂, bis(tert-butylimido)bis(dimethylamido)tungsten (BTBMW)"], "series": [{"series": "on several surfaces: W(NtBu)₂(NMe₂)₂ dissociates at its bond to NMe₂", "what_changes": "the surface", "here": "bare TiN(100)"}], "method": {"slab": "The slab was cut from the bulk crystal, with 4 atomic layers. The lowest 2 are held at the bulk's places. The cell has r²SCAN+rVV10's own lattice constants. For this record DFT relaxed all but the 52 held atoms of the slab's 104 (Ti₅₂N₅₂), in a periodic cell of 10.77 by 10.77 Å at 90° (1.16 nm²) that is 27.5 Å high.", "dft": "Plane-wave PAW DFT in our DFT code, with a cutoff of 510 eV (around which the plane waves fade out), a 3×3 mesh of k-points centred on Γ, Gaussian smearing of 0.2 eV and a dipole correction. Each gas is one molecule in a box, at the same cutoff. Structures were converged on r²SCAN+rVV10's own forces, to 0.03 eV/Å unless a doubt says otherwise, by our optimiser, in which a learned potential only chooses the next point. Each energy is then a single point with a search for lower electronic states, magnetic ones included. The values in rev-vdW-DF2 and RPBE are such single points on r²SCAN+rVV10's structures, and not those methods' own minima or saddles. RPBE has no dispersion term, so can put a state that dispersion binds, as it does a large adsorbed molecule, far too high.", "search": "Paths were searched with the potential PET-MAD (PET-MAD-S 1.6, learned from r²SCAN without spin), with D3(BJ) added. From 8 choices of reacting atoms it relaxed 287 poses with the bonds half made, tried to climb from 34 of them to saddles, and drove the bonds from 20 other starts, and found 12 paths, repeats included. The choices were of these sorts: with the molecule's W brought to an N atom bonded to five Ti, and its N to a Ti atom bonded to five N; over one Ti atom; with the molecule's W brought to a Ti atom bonded to five N, and its N to a Ti atom bonded to five N; with only the ligand brought to a Ti atom bonded to five N. A second learned potential made 191 further searches for saddles and relaxed 200 poses of the adsorbed gas. The path that is given began as the second potential's proposal. 8 of the lowest paths were then tried in DFT. The record gives one that runs downhill from the gas if there is one, and otherwise the lowest, preferring those without side reactions. Each saddle has a negative curvature in DFT, and was followed down on both sides. A lower path, or another reaction altogether, may exist. Any barrier between the gas and the path's start wasn't searched for in DFT.", "zero_point_terms": "They are harmonic, from the vibrations of 19 atoms at and around the reacting bonds, with all the others held. Each is for r²SCAN+rVV10's own states, and needn't suit a method whose value is between others. None is given for a value whose free molecule isn't wholly among those atoms.", "warnings": "The optimiser's points go through the program's interface for dynamics, which can warn of a trajectory's energy whenever the search jumps to an unrelated structure. A real change of electronic state at a given structure shows against its single point, and is then listed as a doubt."}, "known_errors": ["This sort of step missed our check against measurements. Against 10 barriers from the gas to the dissociation of H₂, CH₄ and NH₃ on elemental metals, derived from experiments, r²SCAN+rVV10 was off by 0.34 eV on average (55% of their mean size), and too low in 9. Of 24 differences over 0.3 eV between those cases, r²SCAN+rVV10 had the right sign in 24, and was off by 0.26 eV (35%) on average. Most of the references are for a rigid face, where ours relaxes. That of H₂ on Ru is on the way in from the gas, where ours is a later saddle. No precursor was checked.", "In 97 random steps of this kind, searched with one potential, a second search with twice the tries found a path more than 0.1 eV lower, or one with no barrier, in 16, where barriers averaged 0.9 eV. Three slower ones hadn't ended, and neither search can find a mechanism that wasn't among its routes.", "On our structures, mostly of non-metals, VASP's single points repeated 133 of r²SCAN+rVV10's barriers to 0.008 eV on average (1% of their mean size), and 159 reaction energies to 0.012 eV (1%). A finer k-mesh moved such values by under 0.01 eV on average (under 1%), and by 0.17 eV at most.", "Reactions weren't tested so.", "Energies are electronic ones, extrapolated to no smearing, with no zero-point, thermal or entropy terms and no spin–orbit coupling. They hold for this slab and coverage, and the slab's size wasn't varied for this case."], "doubts": ["Some of these results are doubtful; see the notes after them."], "reacting_bonds": {"site_and_mechanism": "with only the ligand brought to a Ti atom bonded to five N", "bonds_to_break": ["W105–N144"], "pairs_that_the_search_drew_together": ["N144–Ti90"]}, "outcome": "One saddle was found on the path.", "values": [{"quantity": "barrier", "definition": "The energy of the saddle less that of the path's start.", "eV": {"r²SCAN+rVV10": 1.09, "rev-vdW-DF2": 1.0, "RPBE": 0.81}, "agreement": "The slab's 2 methods with dispersion span 0.09 eV, or 8% of r²SCAN+rVV10's value.", "zero_point_term_to_add_eV": {"r²SCAN+rVV10": -0.07}}, {"quantity": "saddle's energy from the gas", "definition": "The energy of the saddle less that of the reactants apart. It's negative where the saddle lies below the gas's level.", "eV": {"r²SCAN+rVV10": -2.24, "rev-vdW-DF2": -1.71, "RPBE": 1.82}, "agreement": "The slab's 2 methods with dispersion agree on the sign, and span 0.53 eV, or 24% of r²SCAN+rVV10's value. RPBE, without dispersion, has the opposite sign to r²SCAN+rVV10."}, {"quantity": "reverse barrier", "definition": "The energy of the saddle less that of the path's end.", "eV": {"r²SCAN+rVV10": 0.34, "rev-vdW-DF2": 0.24, "RPBE": 0.23}, "agreement": "The slab's 2 methods with dispersion span 0.10 eV, or 29% of r²SCAN+rVV10's value.", "zero_point_term_to_add_eV": {"r²SCAN+rVV10": -0.03}}, {"quantity": "largest rise", "definition": "Each method's own largest rise from one state to a later one, between the reactants and the products, among the states that it calculated. In r²SCAN+rVV10 it's from the path's start to the saddle.", "eV": {"r²SCAN+rVV10": 1.09, "rev-vdW-DF2": 1.0, "RPBE": 1.82}, "agreement": "The slab's 2 methods with dispersion span 0.09 eV, or 8% of r²SCAN+rVV10's value.", "zero_point_term_to_add_eV": {"r²SCAN+rVV10": -0.07}}, {"quantity": "adsorption energy", "definition": "The energy of the path's start less that of the reactants apart. It's negative where the gas binds, before it reacts. Only places near the reacting sites were searched.", "eV": {"r²SCAN+rVV10": -3.33, "rev-vdW-DF2": -2.71, "RPBE": 1.02}, "agreement": "The slab's 2 methods with dispersion agree on the sign, and span 0.62 eV, or 19% of r²SCAN+rVV10's value. RPBE, without dispersion, has the opposite sign to r²SCAN+rVV10."}, {"quantity": "reaction energy", "definition": "The energy of the path's end less that of the reactants apart. It's negative where the step releases energy. The product is the minimum in which this path ends, and may not be the lowest.", "eV": {"r²SCAN+rVV10": -2.58, "rev-vdW-DF2": -1.95, "RPBE": 1.59}, "agreement": "The slab's 2 methods with dispersion agree on the sign, and span 0.63 eV, or 24% of r²SCAN+rVV10's value. RPBE, without dispersion, has the opposite sign to r²SCAN+rVV10."}, {"quantity": "reaction energy to the lowest product found", "definition": "The same equation's energy, to the lowest product of a separate search over sites and conformers, which a learned potential proposed and DFT relaxed. No path to that product was calculated. This case's series take this value. Its route or site, before it relaxed: with only the ligand brought to a Ti atom bonded to five N. In it Ti90 is bonded to N135, N103, N98, N99, N100 and N77; W105 is bonded to N110, N124, N104 and N144; N135 is bonded to C136, C134 and Ti90.", "eV": {"r²SCAN+rVV10": -3.46, "rev-vdW-DF2": -2.87, "RPBE": 0.66}, "agreement": "The slab's 2 methods with dispersion agree on the sign, and span 0.59 eV, or 17% of r²SCAN+rVV10's value. RPBE, without dispersion, has the opposite sign to r²SCAN+rVV10."}], "rate_constants": {"about": "log₁₀ of rates in s⁻¹ over one saddle at one site, by harmonic transition-state theory. Each takes its method's energies, and r²SCAN+rVV10's quantum vibrations of the atoms that the zero-point terms cover, with those under 50 cm⁻¹ raised to that. The spread is that of the methods with dispersion. It isn't the whole error, since tunnelling, other paths, anharmonic motion and the other atoms' entropy are left out. None is given where a barrier is too low for the theory, or from a molecule that the method binds by under 3kT. They haven't been checked against measurements, and aren't rates of growth or etching.", "tables": [{"of": "From the path's start over the saddle. The molecule can desorb instead, so this doesn't rank gases by how readily they react.", "rates": [{"celsius": 100, "log10_per_second": {"r²SCAN+rVV10": -0.4, "rev-vdW-DF2": 0.7, "RPBE": null}, "spread_in_decades": 1.1}, {"celsius": 200, "log10_per_second": {"r²SCAN+rVV10": 2.6, "rev-vdW-DF2": 3.5, "RPBE": null}, "spread_in_decades": 0.9}, {"celsius": 300, "log10_per_second": {"r²SCAN+rVV10": 4.5, "rev-vdW-DF2": 5.3, "RPBE": null}, "spread_in_decades": 0.8}, {"celsius": 400, "log10_per_second": {"r²SCAN+rVV10": 5.9, "rev-vdW-DF2": 6.6, "RPBE": null}, "spread_in_decades": 0.7}]}, {"of": "Backwards from the path's end over the saddle.", "rates": [{"celsius": 100, "log10_per_second": {"r²SCAN+rVV10": 8.7, "rev-vdW-DF2": 10.0, "RPBE": 10.2}, "spread_in_decades": 1.3}, {"celsius": 200, "log10_per_second": {"r²SCAN+rVV10": 9.6, "rev-vdW-DF2": 10.7, "RPBE": 10.8}, "spread_in_decades": 1.1}, {"celsius": 300, "log10_per_second": {"r²SCAN+rVV10": 10.3, "rev-vdW-DF2": 11.1, "RPBE": 11.2}, "spread_in_decades": 0.8}, {"celsius": 400, "log10_per_second": {"r²SCAN+rVV10": 10.7, "rev-vdW-DF2": 11.4, "RPBE": 11.5}, "spread_in_decades": 0.7}]}]}, "states": {"about": "All of these are r²SCAN+rVV10's, unless a key names another method. An atom's number is its place in the cell, and a bonded neighbour is any atom within about 1.3 times the sum of the covalent radii, which at a saddle can be a mere contact. Energies count from the surface before the step, with any arriving gas far away. An imaginary wavenumber is from DFT's curvature along a direction that the optimiser's model gave, so its size is a lower limit. Where a molecule has no bound empty level, its LUMO is a state of its box. A d band's centre is taken from 10 eV below the Fermi level to 5 eV above. The dipole is the whole cell's, and is positive where its positive end is on top.", "in_order": [{"state": "the surface before the step", "is": "a minimum", "bonded_neighbours_Å": {"Ti90": "N77 2.00, N99 2.12, N100 2.12, N98 2.12, N103 2.12"}, "bader_charges_e": {"Ti90": 1.84}, "work_function_eV": 2.79, "d_band_centres_from_the_fermi_level_eV": {"Ti90": 0.6}, "dipole_e_Å": -0.14}, {"state": "the arriving gas", "is": "a molecule of WC₁₂H₃₀N₄", "lengths_Å": {"W105–N144": 1.96}, "bonded_neighbours_Å": {"W105": "N124 1.77, N110 1.77, N144 1.96, N135 1.97", "N144": "C145 1.45, C143 1.45, W105 1.96"}, "bader_charges_e": {"W105": 2.5, "N144": -1.22}, "homo_lumo_gap_eV": {"r²SCAN+rVV10": 4.03}}, {"state": "the path's start", "is": "a minimum", "energy_eV": -3.33, "lengths_Å": {"W105–N144": 2.24, "N144–Ti90": 2.14}, "bonded_neighbours_Å": {"Ti90": "N98 2.10, N99 2.12, N103 2.14, N144 2.14, N77 2.15, N100 2.15", "W105": "N124 1.78, N110 2.00, N100 2.17, N135 2.23, N144 2.24", "N144": "C145 1.46, C143 1.46, Ti90 2.14, W105 2.24"}, "bader_charges_e": {"Ti90": 1.9, "W105": 1.99, "N144": -1.22, "sum over the atoms from the gas": -0.96}, "work_function_eV": 2.84, "dipole_e_Å": -0.19, "other_bonds_since_the_reactants": "Ti88–N135, Ti91–N110 and N100–W105 formed"}, {"state": "the saddle", "is": "a saddle", "energy_eV": -2.24, "lengths_Å": {"W105–N144": 3.35, "N144–Ti90": 2.1}, "imaginary_wavenumber_per_cm": 182, "bonded_neighbours_Å": {"Ti90": "N99 2.07, N144 2.10, N98 2.14, N100 2.20, N103 2.21, N77 2.29", "W105": "N124 1.78, N110 1.90, N135 2.10, N100 2.17", "N144": "C143 1.45, C145 1.45, Ti90 2.10"}, "bader_charges_e": {"Ti90": 1.9, "W105": 1.88, "N144": -1.2, "sum over the atoms from the gas": -0.98}, "work_function_eV": 2.67, "dipole_e_Å": -0.08, "other_bonds_since_the_reactants": "Ti88–N135, Ti91–N110 and N100–W105 formed"}, {"state": "the path's end", "is": "a minimum", "energy_eV": -2.58, "lengths_Å": {"W105–N144": 3.78, "N144–Ti90": 2.38}, "bonded_neighbours_Å": {"Ti90": "N99 2.03, N98 2.13, N100 2.20, N103 2.29, N77 2.34, N144 2.38", "W105": "N124 1.77, N110 1.87, N135 2.14, N100 2.19", "N144": "C143 1.45, C145 1.46, Ti85 2.16, Ti90 2.38"}, "bader_charges_e": {"Ti90": 1.8, "W105": 1.78, "N144": -1.18, "sum over the atoms from the gas": -1.09}, "work_function_eV": 2.69, "dipole_e_Å": -0.09, "other_bonds_since_the_reactants": "Ti85–N144, Ti88–N135, Ti91–N110 and N100–W105 formed"}]}, "structures": {"about": "Positions in Å of the reacting groups and the atoms that hold them, with the vacuum along +z. The slab is periodic in its plane, so two bonded atoms may be printed a cell apart. The minima and saddles are r²SCAN+rVV10's.", "the path's start": "N77 5.80 3.32 10.25; Ti85 4.13 0.83 12.22; Ti88 4.95 7.48 12.39; Ti90 5.79 3.28 12.40; Ti91 7.46 5.80 12.58; N98 6.21 1.22 12.34; N99 3.71 2.88 12.32; N100 5.41 5.39 12.43; N103 7.88 3.71 12.33; W105 5.34 5.38 14.59; C106 7.63 5.79 17.03; C107 8.29 5.96 15.66; C108 9.46 4.96 15.56; C109 8.95 7.35 15.60; N110 7.30 5.77 14.57; H111 7.21 4.79 17.14; H112 6.82 6.51 17.16; H113 8.37 5.95 17.83; H114 9.97 5.07 14.59; H115 10.20 5.19 16.33; H116 9.15 3.93 15.70; H117 8.27 8.15 15.85; H118 9.38 7.52 14.61; H119 9.78 7.38 16.31; C120 3.06 6.22 17.86; C121 3.55 4.90 17.23; C122 4.41 4.18 18.28; C123 2.32 4.06 16.87; N124 4.35 5.16 16.06; H125 3.90 6.89 18.04; H126 2.34 6.71 17.21; H127 2.57 6.00 18.81; H128 4.83 3.26 17.89; H129 5.23 4.82 18.61; H130 3.80 3.93 19.16; H131 1.81 4.50 16.01; H132 1.63 4.02 17.71; H133 2.60 3.04 16.61; C134 3.61 7.95 15.08; N135 4.91 7.57 14.54; C136 5.87 8.53 15.08; H137 3.29 8.93 14.66; H138 2.85 7.20 14.85; H139 3.66 8.08 16.16; H140 5.54 9.56 14.85; H141 6.84 8.35 14.65; H142 5.94 8.45 16.18; C143 4.71 2.35 15.06; N144 5.78 3.18 14.54; C145 7.02 2.65 15.09; H146 3.73 2.73 14.77; H147 4.76 2.29 16.16; H148 4.82 1.30 14.69; H149 7.86 3.17 14.65; H150 7.10 1.57 14.87; H151 7.06 2.76 16.19", "the saddle": "N77 5.79 3.32 10.29; Ti85 4.18 0.85 12.27; Ti88 4.95 7.50 12.38; Ti90 5.71 3.23 12.58; Ti91 7.46 5.74 12.50; N98 6.27 1.20 12.24; N99 3.69 2.91 12.28; N100 5.39 5.40 12.44; N103 7.86 3.69 12.36; W105 5.41 5.61 14.60; C106 7.78 5.28 17.00; C107 8.36 5.58 15.62; C108 9.35 4.46 15.27; C109 9.12 6.91 15.69; N110 7.31 5.66 14.59; H111 7.28 4.31 17.01; H112 7.05 6.03 17.29; H113 8.58 5.26 17.75; H114 10.02 4.79 14.46; H115 10.00 4.24 16.12; H116 8.83 3.55 14.98; H117 8.48 7.71 16.06; H118 9.51 7.18 14.70; H119 9.98 6.81 16.37; C120 3.99 6.41 18.19; C121 3.95 5.08 17.42; C122 4.62 4.03 18.32; C123 2.47 4.72 17.17; N124 4.65 5.22 16.17; H125 5.01 6.81 18.21; H126 3.33 7.15 17.73; H127 3.65 6.26 19.22; H128 4.70 3.06 17.84; H129 5.62 4.36 18.60; H130 4.03 3.91 19.24; H131 2.02 5.45 16.50; H132 1.92 4.72 18.11; H133 2.37 3.73 16.71; C134 3.64 8.04 15.07; N135 4.95 7.65 14.53; C136 5.93 8.56 15.13; H137 3.35 9.03 14.67; H138 2.87 7.31 14.82; H139 3.69 8.15 16.16; H140 5.64 9.60 14.90; H141 6.92 8.37 14.72; H142 5.96 8.46 16.22; C143 4.03 2.23 15.17; N144 5.24 2.27 14.39; C145 6.33 1.75 15.20; H146 3.19 2.66 14.62; H147 4.13 2.82 16.09; H148 3.78 1.20 15.47; H149 7.23 1.58 14.60; H150 6.07 0.80 15.68; H151 6.60 2.45 16.00", "the path's end": "N77 5.79 3.32 10.30; Ti85 4.18 0.82 12.39; Ti88 4.95 7.50 12.38; Ti90 5.64 3.22 12.63; Ti91 7.48 5.73 12.45; N98 6.27 1.21 12.27; N99 3.67 2.93 12.24; N100 5.39 5.39 12.43; N103 7.87 3.68 12.34; W105 5.53 5.43 14.61; C106 7.96 5.03 16.95; C107 8.48 5.46 15.58; C108 9.52 4.41 15.14; C109 9.17 6.82 15.71; N110 7.39 5.56 14.59; H111 7.51 4.04 16.90; H112 7.21 5.73 17.30; H113 8.79 5.01 17.67; H114 10.17 4.83 14.36; H115 10.18 4.15 15.97; H116 9.02 3.50 14.79; H117 8.49 7.56 16.13; H118 9.52 7.16 14.73; H119 10.04 6.74 16.37; C120 4.56 6.08 18.38; C121 4.21 4.87 17.49; C122 4.71 3.61 18.22; C123 2.69 4.82 17.31; N124 4.86 5.02 16.21; H125 5.63 6.14 18.56; H126 4.24 7.01 17.91; H127 4.05 5.99 19.34; H128 4.46 2.70 17.68; H129 5.79 3.65 18.35; H130 4.24 3.56 19.21; H131 2.33 5.73 16.84; H132 2.20 4.71 18.28; H133 2.40 3.98 16.68; C134 3.57 7.76 15.10; N135 4.89 7.48 14.52; C136 5.84 8.38 15.19; H137 3.24 8.77 14.80; H138 2.83 7.03 14.77; H139 3.62 7.75 16.20; H140 5.51 9.41 15.05; H141 6.83 8.26 14.77; H142 5.89 8.17 16.27; C143 3.58 2.11 15.07; N144 4.74 1.75 14.26; C145 5.77 1.31 15.20; H146 2.80 2.59 14.46; H147 3.85 2.83 15.83; H148 3.14 1.22 15.55; H149 6.63 0.90 14.67; H150 5.39 0.54 15.88; H151 6.11 2.15 15.82"}, "notes_on_the_results": {"doubts": ["Off the path, the search met a minimum at -3.40 eV in r²SCAN+rVV10, in which bonds have already changed (W105–N144 parted). So there may be an easier way, and no value counts from it.", "In the saddle the molecule comes within 2.2 Å of its periodic image, so the values are those of a crowded layer."]}, "run_times": ["search for the step's paths with the learned potential PET-MAD and D3(BJ) (151 atoms): 7,034 s on 16 vCPUs (Intel Xeon).", "first guesses at the step's saddles with the learned potential PET-MAD and D3(BJ) (151 atoms): 833 s on 16 vCPUs (AMD EPYC).", "searches for saddles and their ends with a learned potential, and not DFT, 3 runs (151 atoms): 26 to 660 s each on one shared H100.", "turning groups about their bonds, with no energies: 3 s on 4 vCPUs (AMD EPYC).", "relaxations with a learned potential, and not DFT, 2 runs (151 atoms): 62 to 109 s each on one shared H100.", "checks of the proposed structures with the learned potential PET-MAD and D3(BJ), 2 runs (151 atoms): 42 to 219 s each on 8 vCPUs (AMD EPYC, Intel Xeon).", "r²SCAN+rVV10 relaxation in our DFT code, with the learned potential PET-MAD choosing the steps, 9 runs (104 to 151 atoms): 175 to 1,020 s each on 16 vCPUs (AMD EPYC, Intel Xeon).", "r²SCAN+rVV10 single point in our DFT code, with a search for lower electronic states, 12 runs (104 to 151 atoms): 793 to 3,232 s each on 16 vCPUs (AMD EPYC, Intel Xeon).", "r²SCAN+rVV10 relaxation of a molecule in our DFT code, with the learned potential PET-MAD choosing the steps (47 atoms): 173 s on 16 vCPUs (Intel Xeon).", "r²SCAN+rVV10 single point of a molecule in our DFT code, with a search for lower electronic states (47 atoms): 53 s on 16 vCPUs (AMD EPYC).", "r²SCAN+rVV10 search for saddles and their ends in our DFT code, with the learned potential PET-MAD choosing the steps (151 atoms): 11,309 s on 16 vCPUs (Intel Xeon).", "search for the lowest product with the learned potential PET-MAD and D3(BJ) (151 atoms): 839 s on 16 vCPUs (AMD EPYC).", "rev-vdW-DF2 single point in our DFT code, with a search for lower electronic states, 3 runs (104 to 151 atoms): 595 to 1,635 s each on 16 vCPUs (AMD EPYC, Intel Xeon).", "RPBE single point in our DFT code, with a search for lower electronic states, 3 runs (104 to 151 atoms): 486 to 1,116 s each on 16 vCPUs (AMD EPYC, Intel Xeon).", "rev-vdW-DF2 single point of a molecule in our DFT code, with a search for lower electronic states (47 atoms): 23 s on 16 vCPUs (AMD EPYC).", "RPBE single point of a molecule in our DFT code, with a search for lower electronic states (47 atoms): 26 s on 16 vCPUs (Intel Xeon).", "rev-vdW-DF2 single points on 3 structures in our DFT code, with a search for lower electronic states (151 atoms): 1,515 s on 16 vCPUs (AMD EPYC).", "RPBE single points on 3 structures in our DFT code, with a search for lower electronic states (151 atoms): 2,025 s on 16 vCPUs (Intel Xeon).", "r²SCAN+rVV10 force constants by finite differences in our DFT code, 6 runs (47 to 151 atoms): 679 to 7,491 s each on 16 vCPUs (AMD EPYC, Intel Xeon)."]}